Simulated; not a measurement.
{"title": "CHF₃ breaking its C–F bond, on bare InAs(110)", "sort": "an etchant's dissociation", "process": "chemical etching, by neutral molecules or atoms in a vacuum, with no ions, light or solvent", "equation": "the surface + CHF₃(g) → CHF₂ (on 1 As) + F (on 1 In)", "notation": "A star marks an atom that is bound to the rest of the solid, a dot a dangling bond, and (g) one molecule or atom in the gas.", "surface": "bare InAs(110).", "molecules": ["CHF₃, trifluoromethane"], "series": [{"series": "A molecule breaks one of its bonds on a bare surface (the surface: bare InAs(110))", "what_changes": "the etchant", "here": "CHF₃"}, {"series": "A molecule breaks one of its bonds on a bare surface (the etchant: CHF₃)", "what_changes": "the surface and its site", "here": "bare InAs(110)"}], "method": {"slab": "The slab was cut from the bulk crystal, with 5 atomic layers and a bare, relaxed back. The lowest 2 are held. For this record DFT relaxed all but the 24 held atoms of the slab's 60 (In₃₀As₃₀), in a periodic cell of 12.90 by 12.16 Å at 90° (1.57 nm²) that is 27.5 Å high. The cell's sides and the held atoms' places were set beforehand, with our DFT code, another plane-wave PAW code.", "dft": "Plane-wave PAW DFT in VASP 6.6.1, with a cutoff of 500 eV, a 2×2 mesh of k-points shifted from Γ by 0.5 and 0.5 of a step, Gaussian smearing of 0.01 eV and a dipole correction. Each gas is one molecule in a box, at the same cutoff. The PAW datasets are VASP's As_GW, As_d, C_GW_new, F_GW_new, H_GW and In_d, whose projectors are applied in real space on slabs. Of an element's two, the one with the d shell as valence is for its atoms in the bonds that the search named, those that leave, those bound to N, O or F before the step, and a gas's. Structures were converged on r²SCAN+rVV10's own forces, to 0.03 eV/Å unless a doubt says otherwise, by our optimiser, in which a learned potential only chooses the next point. Each energy is then a single point from a fresh start, with its total moment held at a whole number. Where a closed shell on a slab had orbitals that polarise easily, or a narrow gap, a start with opposed moments was tried too, and a triplet if that won, if the gap was narrow or, in r²SCAN+rVV10, if one atom had filled and empty levels close together. A molecule with a small gap was tried at other total moments. Other methods began from r²SCAN+rVV10's moments, and on a slab kept an open shell's total. The lowest state is given, and that search can miss a lower one. The values in HSE06-D3(BJ), rev-vdW-DF2 and RPBE are such single points on r²SCAN+rVV10's structures, and not those methods' own minima or saddles. RPBE has no dispersion term, so can put a state that dispersion binds, as it does a large adsorbed molecule, far too high. Short launches in RPBE start each run, seed its spins, and print the charges of r²SCAN+rVV10's orbitals, which they then hold still. Their energies and forces, of which VASP can warn, aren't used. HSE06's exact exchange is on VASP's coarser grid (PRECFOCK = Fast), which by an estimate puts about 1% of such cases off by 0.02 to 0.05 eV, or over 10% of a small value.", "search": "Paths were searched with the potential PET-MAD (PET-MAD-S 1.6, learned from r²SCAN without spin), with D3(BJ) added. From 3 choices of reacting atoms it relaxed 112 poses with the bonds half made, tried to climb from 18 of them to saddles, and drove the bonds from 10 other starts, and found 28 paths, repeats included. The choices were of these sorts: with only F drawn to In; with F drawn to In and C to As; with F drawn to In and C to In. 5 of the lowest paths were then tried in DFT. The record gives one that runs downhill from the gas if there is one, and otherwise the lowest, preferring those without side reactions. Each saddle has a negative curvature in DFT, and was followed down on both sides. A lower path, or another reaction altogether, may exist. Any barrier between the gas and the path's start wasn't searched for in DFT. Beside those counts, a second search from 40 new starts, with another learned potential, offered DFT two further paths. The path that is given came from it. The lowest product was sought from poses of the whole gas, and then by 202 relaxations in another learned potential, with the fragments set down at random sites or as in like cases' products. DFT relaxed 4 of the forms that those searches gave. The times that are listed leave out those searches' runs on the potentials.", "zero_point_terms": "They are harmonic, from the vibrations of 9 atoms at and around the reacting bonds, with all the others held. DFT's are from central differences of 0.03 Å, which soften the turning of an X–H, so that a free H₂'s or HF's reads up to about 200i cm⁻¹. "}, "known_errors": ["This sort of step hasn't been checked against measurements. Where 17 saddles from the same search were set against experiments, mostly for small molecules on silicon and metals, r²SCAN+rVV10's energy from the gas was off by 0.38 eV on average (70% of their mean size), and too low in 16. These checks, and any counts of repeated searches, are from calculations in our DFT code, another code. The quickest 26 of 28 steps that were searched afresh in both codes had the same sort of outcome, though in one a search found only a part of the path. Their r²SCAN+rVV10 barriers and other energies differed by a mean 0.018 eV (under 2%), and by at most 0.05 eV but for two reaction energies (0.13 and 0.28 eV), whose searches probably found different products. The other 2 weren't compared.", "In a random 44 steps with a whole barrier, a harder search from another seed moved that by a mean 0.04 eV (3%), and lowered no highest saddle by over 0.05 eV, but in two it found only a barrier 0.3 or 0.5 eV (5 or 48%) higher. Of eight with a partial or stray path, it lowered one by 1.05 eV (75% of those barriers' mean). Of 11 with no barrier, it gave a saddle in one. ", "Energies are electronic ones, extrapolated to no smearing, with no zero-point, thermal or entropy terms and no spin–orbit coupling. They hold for this slab and coverage, and the slab's size wasn't varied for this case.", "The usual search tries only some starts, at nearby pairs of sites, so for a dissociation it can miss a much easier route, such as an attack from another side or by a farther atom."], "reacting_bonds": {"mechanism_searched": "One C–F bond parts. The halves were drawn towards open atoms of the surface, but are free to end anywhere, or to part further.", "site_and_mechanism": "with only F drawn to In", "bonds_to_break": ["F63–C61"], "pairs_that_the_search_drew_together": ["In49–F63"]}, "outcome": "One saddle was found on the path. The lowest product found with no other bond of the gas parted is another form of CHF₂ (on 1 As) + F (on 1 In).", "values": [{"quantity": "barrier", "definition": "The energy of the saddle less that of the path's start.", "eV": {"r²SCAN+rVV10": 1.26, "HSE06-D3(BJ)": 1.53, "rev-vdW-DF2": 1.24, "RPBE": 1.51}, "agreement": "The slab's 3 methods with dispersion span 0.29 eV, or 23% of r²SCAN+rVV10's value.", "zero_point_term_to_add_eV": {"r²SCAN+rVV10": -0.06}}, {"quantity": "saddle's energy from the gas", "definition": "The energy of the saddle less that of the reactants apart. It's negative where the saddle lies below the gas's level.", "eV": {"r²SCAN+rVV10": 0.94, "HSE06-D3(BJ)": 1.24, "rev-vdW-DF2": 1.0, "RPBE": 1.62}, "agreement": "The slab's 3 methods with dispersion agree on the sign, and span 0.30 eV, or 32% of r²SCAN+rVV10's value. RPBE, without dispersion, has the same sign as r²SCAN+rVV10.", "zero_point_term_to_add_eV": {"r²SCAN+rVV10": -0.05}}, {"quantity": "reverse barrier", "definition": "The energy of the saddle less that of the path's end.", "eV": {"r²SCAN+rVV10": 1.41, "HSE06-D3(BJ)": 1.59, "rev-vdW-DF2": 1.45, "RPBE": 1.59}, "agreement": "The slab's 3 methods with dispersion span 0.18 eV, or 13% of r²SCAN+rVV10's value.", "zero_point_term_to_add_eV": {"r²SCAN+rVV10": -0.01}}, {"quantity": "largest rise", "definition": "Each method's own largest rise from one state to a later one, between the reactants and the products, among the states that it calculated. In r²SCAN+rVV10 it's from the path's start to the saddle.", "eV": {"r²SCAN+rVV10": 1.26, "HSE06-D3(BJ)": 1.53, "rev-vdW-DF2": 1.24, "RPBE": 1.62}, "agreement": "The slab's 3 methods with dispersion span 0.29 eV, or 23% of r²SCAN+rVV10's value.", "zero_point_term_to_add_eV": {"r²SCAN+rVV10": -0.06}}, {"quantity": "adsorption energy", "definition": "The energy of the path's start less that of the reactants apart. It's negative where the gas binds, before it reacts. Only places near the reacting sites were searched.", "eV": {"r²SCAN+rVV10": -0.32, "HSE06-D3(BJ)": -0.28, "rev-vdW-DF2": -0.23, "RPBE": 0.11}, "agreement": "The slab's 3 methods with dispersion agree on the sign, and span 0.09 eV, or 28% of r²SCAN+rVV10's value. RPBE, without dispersion, has the opposite sign to r²SCAN+rVV10.", "zero_point_term_to_add_eV": {"r²SCAN+rVV10": 0.01}}, {"quantity": "reaction energy", "definition": "The energy of the path's end less that of the reactants apart. It's negative where the step releases energy. The product is the minimum in which this path ends, and may not be the lowest.", "eV": {"r²SCAN+rVV10": -0.47, "HSE06-D3(BJ)": -0.35, "rev-vdW-DF2": -0.44, "RPBE": 0.03}, "agreement": "The slab's 3 methods with dispersion agree on the sign, and span 0.12 eV, or 26% of r²SCAN+rVV10's value.", "zero_point_term_to_add_eV": {"r²SCAN+rVV10": -0.03}}, {"quantity": "reaction energy to the lowest product found", "definition": "The energy of the same bond's splitting, to the lowest product of a separate search over sites and conformers, which a learned potential proposed and DFT relaxed. No path to that product was calculated. This case's series take this value. In it C61 is bonded to H62, F64, F65 and As55; F63 is bonded to In49.", "eV": {"r²SCAN+rVV10": -0.55, "HSE06-D3(BJ)": -0.44, "rev-vdW-DF2": -0.49, "RPBE": -0.04}, "agreement": "The slab's 3 methods with dispersion agree on the sign, and span 0.11 eV, or 20% of r²SCAN+rVV10's value. RPBE, without dispersion, has the same sign as r²SCAN+rVV10."}], "rate_constants": {"about": "log₁₀ of rates in s⁻¹ over one saddle at one site, by harmonic transition-state theory. Each takes its method's energies, and r²SCAN+rVV10's quantum vibrations of the atoms that the zero-point terms cover, with those under 50 cm⁻¹ raised to that. The spread is that of the methods with dispersion. It isn't the whole error, since tunnelling, other paths, anharmonic motion and the other atoms' entropy are left out. None is given where a barrier is too low for the theory, or from a molecule that the method binds by under 3kT. They haven't been checked against measurements, and aren't rates of growth or etching.", "tables": [{"of": "From the gas over the saddle. It's for a free site and an ideal gas at 1 Torr, and holds while adsorbed molecules mostly desorb again. None is given where they would mostly fill the site.", "rates": [{"celsius": 25, "log10_per_second": {"r²SCAN+rVV10": -14.4, "HSE06-D3(BJ)": -19.6, "rev-vdW-DF2": -15.5, "RPBE": -26.0}, "spread_in_decades": 5.2}, {"celsius": 250, "log10_per_second": {"r²SCAN+rVV10": -7.5, "HSE06-D3(BJ)": -10.4, "rev-vdW-DF2": -8.1, "RPBE": -14.1}, "spread_in_decades": 2.9}, {"celsius": 600, "log10_per_second": {"r²SCAN+rVV10": -3.6, "HSE06-D3(BJ)": -5.3, "rev-vdW-DF2": -3.9, "RPBE": -7.5}, "spread_in_decades": 1.7}]}, {"of": "From the path's start over the saddle. The molecule can desorb instead, so this doesn't rank gases by how readily they react.", "rates": [{"celsius": 25, "log10_per_second": {"r²SCAN+rVV10": -8.9, "HSE06-D3(BJ)": -13.5, "rev-vdW-DF2": -8.6, "RPBE": null}, "spread_in_decades": 4.9}, {"celsius": 250, "log10_per_second": {"r²SCAN+rVV10": -0.1, "HSE06-D3(BJ)": -2.7, "rev-vdW-DF2": 0.1, "RPBE": null}, "spread_in_decades": 2.8}, {"celsius": 600, "log10_per_second": {"r²SCAN+rVV10": 4.6, "HSE06-D3(BJ)": 3.1, "rev-vdW-DF2": null, "RPBE": null}}]}, {"of": "Backwards from the path's end over the saddle. ", "rates": [{"celsius": 25, "log10_per_second": {"r²SCAN+rVV10": -11.2, "HSE06-D3(BJ)": -14.3, "rev-vdW-DF2": -11.8, "RPBE": -14.3}, "spread_in_decades": 3.1}, {"celsius": 250, "log10_per_second": {"r²SCAN+rVV10": -1.0, "HSE06-D3(BJ)": -2.7, "rev-vdW-DF2": -1.3, "RPBE": -2.7}, "spread_in_decades": 1.7}, {"celsius": 600, "log10_per_second": {"r²SCAN+rVV10": 4.5, "HSE06-D3(BJ)": 3.4, "rev-vdW-DF2": 4.3, "RPBE": 3.5}, "spread_in_decades": 1.1}]}]}, "states": {"about": "All of these are r²SCAN+rVV10's, unless a key names another method. An atom's number is its place in the cell, and a bonded neighbour is any atom within about 1.3 times the sum of the covalent radii, which at a saddle can be a mere contact. Energies count from the surface before the step, with any arriving gas far away. An imaginary wavenumber is from DFT's curvature along a direction that the optimiser's model gave, so its size is roughly a lower limit. Stiff vibrations are the harmonic ones above 1300 cm⁻¹, of the atoms around the reacting bonds alone. A slab's gap and edges are those of the whole thin slab at its k-points, surface states and underside included, so they aren't the material's own. Those points omit Γ, so they can overstate even the slab's gap, and serve only to compare states. Where a molecule has no bound empty level, its LUMO is a state of its box. The dipole is the whole cell's, and is positive where its positive end is on top. Bader's charges are from VASP's smooth valence density, in basins that critic2 found, and in tests lay up to 0.23 e from those of our DFT code (about 6% of Si's, and 10% of H's). ", "in_order": [{"state": "the surface before the step", "is": "a minimum", "bonded_neighbours_Å": {"In49": "As43 2.60, As55 2.61, As59 2.61"}, "bader_charges_e": {"In49": 0.71}, "gap_eV": {"r²SCAN+rVV10": 1.68, "HSE06-D3(BJ)": 1.99}, "band_edges_from_the_vacuum_eV": {"r²SCAN+rVV10": {"highest_filled": -5.4, "lowest_empty": -3.72}, "HSE06-D3(BJ)": {"highest_filled": -5.54, "lowest_empty": -3.55}}, "dipole_e_Å": 0.0}, {"state": "the arriving gas", "is": "a molecule of CHF₃", "lengths_Å": {"F63–C61": 1.34}, "stiff_vibrations_per_cm": [1368, 1372, 3106], "bonded_neighbours_Å": {"C61": "H62 1.09, F63 1.34, F65 1.34, F64 1.34", "F63": "C61 1.34"}, "bader_charges_e": {"C61": 1.88, "F63": -0.67}, "homo_lumo_gap_eV": {"r²SCAN+rVV10": 9.81, "HSE06-D3(BJ)": 10.62}}, {"state": "the path's start", "is": "a minimum", "energy_eV": -0.32, "lengths_Å": {"F63–C61": 1.37, "In49–F63": 2.72}, "stiff_vibrations_per_cm": [1342, 1370, 3103], "bonded_neighbours_Å": {"In49": "As55 2.61, As59 2.61, As43 2.62", "C61": "H62 1.09, F64 1.33, F65 1.34, F63 1.37", "F63": "C61 1.37"}, "bader_charges_e": {"In49": 0.78, "C61": 1.83, "F63": -0.69, "sum over the atoms from the gas": -0.05}, "gap_eV": {"r²SCAN+rVV10": 1.69, "HSE06-D3(BJ)": 2.0}, "dipole_e_Å": -0.05}, {"state": "the saddle", "is": "a saddle", "energy_eV": 0.94, "lengths_Å": {"F63–C61": 1.95, "In49–F63": 2.14}, "imaginary_wavenumber_per_cm": 550, "stiff_vibrations_per_cm": [1403, 3228], "bonded_neighbours_Å": {"In49": "F63 2.14, As55 2.62, As59 2.64, As43 2.68", "C61": "H62 1.08, F64 1.28, F65 1.29", "F63": "In49 2.14"}, "bader_charges_e": {"In49": 0.97, "C61": 1.54, "F63": -0.7, "sum over the atoms from the gas": -0.28}, "gap_eV": {"r²SCAN+rVV10": 1.68, "HSE06-D3(BJ)": 2.0}, "dipole_e_Å": -0.07}, {"state": "the path's end", "is": "a minimum", "energy_eV": -0.47, "lengths_Å": {"F63–C61": 3.01, "In49–F63": 2.03}, "stiff_vibrations_per_cm": [1311, 1371, 3019], "bonded_neighbours_Å": {"In49": "F63 2.03, As55 2.65, As59 2.65, As43 2.66", "C61": "H62 1.10, F64 1.36, F65 1.38, As60 2.01", "F63": "In49 2.03"}, "bader_charges_e": {"In49": 1.06, "C61": 0.91, "F63": -0.77, "sum over the atoms from the gas": -0.99}, "gap_eV": {"r²SCAN+rVV10": 1.67, "HSE06-D3(BJ)": 2.01}, "dipole_e_Å": -0.31, "other_bonds_since_the_reactants": "As60–C61 formed"}]}, "structures": {"about": "Positions in Å of the reacting groups and the atoms that hold them, with the vacuum along +z. The minima and saddles are r²SCAN+rVV10's. The slab is periodic in its plane, so two bonded atoms may be printed a cell apart.", "the path's start": "As43 4.30 -1.53 12.73; In49 4.33 0.44 14.45; As55 6.48 1.76 15.12; As59 2.16 1.73 15.14; As60 2.15 -4.41 15.11; C61 4.00 -1.96 17.31; H62 3.93 -2.91 16.76; F63 4.81 -1.09 16.64; F64 4.51 -2.13 18.52; F65 2.80 -1.38 17.42", "the saddle": "As43 4.29 -1.48 12.80; In49 4.34 0.39 14.72; As55 6.51 1.80 15.15; As59 2.15 1.80 15.15; As60 2.17 -4.56 14.98; C61 3.19 -2.47 16.25; H62 3.79 -2.57 15.36; F63 4.32 -0.89 16.43; F64 3.53 -2.99 17.37; F65 2.09 -1.78 16.30", "the path's end": "As43 4.32 -1.46 12.72; In49 4.30 0.20 14.80; As55 6.44 1.73 15.18; As59 2.16 1.72 15.20; As60 2.15 -4.66 14.69; C61 2.07 -3.35 16.22; H62 2.98 -2.75 16.31; F63 4.27 -1.30 16.16; F64 1.82 -4.02 17.37; F65 1.01 -2.50 16.00"}, "run_times": ["search for the step's paths with the learned potential PET-MAD and D3(BJ) (65 atoms): 882 s on 16 vCPUs (AMD EPYC).", "starts for a second search with the learned potential PET-MAD and D3(BJ) (65 atoms): 163 s on 8 vCPUs (AMD EPYC).", "searches for saddles and their ends with a learned potential, and not DFT (65 atoms): 231 s on one shared H100.", "single points on a second search's paths with the learned potential PET-MAD and D3(BJ) (65 atoms): 31 s on 4 vCPUs (Intel Xeon).", "r²SCAN+rVV10 relaxation in VASP, with the learned potential PET-MAD choosing the steps, 8 runs (60 to 65 atoms): 763 to 2,398 s each on 32 vCPUs (AMD EPYC, Intel Xeon).", "r²SCAN+rVV10 single point in VASP, after a rough start in RPBE, 11 runs (60 to 65 atoms): 1,260 to 2,994 s each on 32 vCPUs (AMD EPYC, Intel Xeon).", "r²SCAN+rVV10 relaxation of a molecule in VASP, with the learned potential PET-MAD choosing the steps (5 atoms): 305 s on 8 vCPUs (AMD EPYC).", "r²SCAN+rVV10 single point of a molecule in VASP, after a rough start in RPBE (5 atoms): 122 s on 8 vCPUs (AMD EPYC).", "r²SCAN+rVV10 search for saddles and their ends in VASP, with the learned potential PET-MAD choosing the steps (65 atoms): 44,719 s on 32 vCPUs (AMD EPYC).", "rev-vdW-DF2 single point in VASP, after a rough start in RPBE, 5 runs (60 to 65 atoms): 762 to 1,767 s each on 32 vCPUs (AMD EPYC, Intel Xeon).", "RPBE single point in VASP, after a rough start in RPBE, 5 runs (60 to 65 atoms): 548 to 914 s each on 32 vCPUs (AMD EPYC, Intel Xeon).", "HSE06-D3(BJ) single point in VASP, after a rough start in RPBE, 5 runs (60 to 65 atoms): 3,412 to 18,424 s each on 32 vCPUs (AMD EPYC, Intel Xeon).", "rev-vdW-DF2 single point of a molecule in VASP, after a rough start in RPBE (5 atoms): 44 s on 8 vCPUs (Intel Xeon).", "RPBE single point of a molecule in VASP, after a rough start in RPBE (5 atoms): 19 s on 8 vCPUs (Intel Xeon).", "HSE06-D3(BJ) single point of a molecule in VASP, after a rough start in RPBE (5 atoms): 35 s on 8 vCPUs (Intel Xeon).", "r²SCAN+rVV10 force constants by finite differences in VASP, 4 runs (60 to 65 atoms): 8,221 to 18,004 s each on 32 vCPUs (AMD EPYC).", "r²SCAN+rVV10 force constants by finite differences in VASP (5 atoms): 660 s on 8 vCPUs (AMD EPYC)."]}